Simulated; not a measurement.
{"formula": "Th7Rh3", "space_group": "P6_3mc", "property": "formation and cohesive energy", "units": {"formation energy": "eV per atom", "cohesive energy": "eV per atom"}, "notes": ["The measured volume is a single paper's, mostly at room temperature, and other papers' can differ from it by 1 or 2%.", "These energies are for 0 K, without zero-point motion, and without spin–orbit coupling unless their method names it.", "The starting structure is a measured one from the Crystallography Open Database, with 20 atoms in the primitive cell.", "Each ground state has the lowest of a few collinear magnetic orders, which needn't be the real crystal's.", "A method without structure_from relaxed the crystal itself. Its time sums all of its runs on this crystal, with any search of magnetic orders. A method with structure_from starts from that ground state, whose runs its time leaves out, and so does one with relaxed_again_from, which then relaxes the crystal by its own method. Runs on elements and free atoms, which many crystals share, are mostly left out too. Machines differ, so like runs' times can differ severalfold. K-points are counted before symmetry."], "calculated": {"learned potentials": [{"method": "MACE-MPA-0 (a learned potential that was trained on PBE), at its own relaxed structure and not DFT's", "program": "UPET 0.3.1; MACE 0.3.16; ASE 3.30", "values": {"formation energy": -0.588}, "vCPU_hours": 0.34, "longest_run": "The learned potentials MACE-MPA-0, PET-MAD, PET-OMat and PET-OMATPES, relaxation in each (6 atoms): 39 s on 4 vCPUs (AMD EPYC)", "time_is_shared_with": ["PET-MAD", "PET-OMATPES", "PET-OMat"]}, {"method": "PET-MAD (a learned potential that was trained on r²SCAN), at its own relaxed structure and not DFT's", "program": "UPET 0.3.1; MACE 0.3.16; ASE 3.30", "values": {"formation energy": -0.677}, "vCPU_hours": 0.34, "longest_run": "The learned potentials MACE-MPA-0, PET-MAD, PET-OMat and PET-OMATPES, relaxation in each (6 atoms): 39 s on 4 vCPUs (AMD EPYC)", "time_is_shared_with": ["PET-OMATPES", "PET-OMat", "MACE-MPA-0"]}, {"method": "PET-OMat (a learned potential that was trained on PBE), at its own relaxed structure and not DFT's", "program": "UPET 0.3.1; MACE 0.3.16; ASE 3.30", "values": {"formation energy": -0.55}, "vCPU_hours": 0.34, "longest_run": "The learned potentials MACE-MPA-0, PET-MAD, PET-OMat and PET-OMATPES, relaxation in each (6 atoms): 39 s on 4 vCPUs (AMD EPYC)", "time_is_shared_with": ["PET-MAD", "PET-OMATPES", "MACE-MPA-0"]}, {"method": "PET-OMATPES (a learned potential that was trained on r²SCAN), at its own relaxed structure and not DFT's", "program": "UPET 0.3.1; MACE 0.3.16; ASE 3.30", "values": {"formation energy": -0.62}, "vCPU_hours": 0.34, "longest_run": "The learned potentials MACE-MPA-0, PET-MAD, PET-OMat and PET-OMATPES, relaxation in each (6 atoms): 39 s on 4 vCPUs (AMD EPYC)", "time_is_shared_with": ["PET-MAD", "PET-OMat", "MACE-MPA-0"]}], "the local density approximation": [{"method": "LDA", "program": "our DFT code", "notes": ["Its PAW files were made for PBE, and in tests two programs' LDA formation energies typically differed by 0.01 eV per atom, and by 0.02 in oxides."], "values": {"formation energy": -0.542}, "volume_above_measured_percent": -6.7, "magnetic_order": "none", "vCPU_hours": 1.6, "longest_run": "Our DFT code, LDA single point (20 atoms, 96 k-points, spin-polarised, light settings): 2.1 min on 4 vCPUs (AMD EPYC)"}], "GGAs": [{"method": "AM05", "program": "VASP 6.6.1", "values": {"formation energy": -0.526}, "volume_above_measured_percent": -4.4, "magnetic_order": "none"}, {"method": "BLYP", "program": "our DFT code", "values": {"formation energy": -0.675}, "volume_above_measured_percent": 6.9, "magnetic_order": "none", "vCPU_hours": 1.8, "longest_run": "Our DFT code, BLYP single point (20 atoms, 36 k-points, spin-polarised): 87 s on 4 vCPUs (AMD EPYC)"}, {"method": "PBE", "program": "VASP 6.6.1", "values": {"formation energy": -0.576}, "volume_above_measured_percent": 0.6, "magnetic_order": "none"}, {"method": "PBE", "program": "our DFT code", "values": {"formation energy": -0.576}, "volume_above_measured_percent": 0.1, "magnetic_order": "none", "vCPU_hours": 1.8, "longest_run": "Our DFT code, PBE single point (20 atoms, 96 k-points, spin-polarised, light settings): 2.1 min on 4 vCPUs (AMD EPYC)"}, {"method": "PBEsol", "program": "our DFT code", "values": {"formation energy": -0.54}, "volume_above_measured_percent": -4.6, "magnetic_order": "none", "vCPU_hours": 1.8, "longest_run": "Our DFT code, PBEsol single point (20 atoms, 96 k-points, spin-polarised, light settings): 2.1 min on 4 vCPUs (AMD EPYC)"}, {"method": "PBEsol", "program": "VASP 6.6.1", "values": {"formation energy": -0.541}, "volume_above_measured_percent": -4.1, "magnetic_order": "none"}, {"method": "revPBE", "program": "our DFT code", "values": {"formation energy": -0.583}, "volume_above_measured_percent": 1.7, "magnetic_order": "none", "vCPU_hours": 2.0, "longest_run": "Our DFT code, revPBE single point with band energies (20 atoms, 96 k-points, bands at 72 k-points): 2.5 min on 16 vCPUs (Intel Xeon)"}, {"method": "RPBE", "program": "our DFT code", "values": {"formation energy": -0.586}, "volume_above_measured_percent": 2.4, "magnetic_order": "none", "vCPU_hours": 2.0, "longest_run": "Our DFT code, RPBE single point with band energies (20 atoms, 96 k-points, bands at 72 k-points): 1.9 min on 16 vCPUs (Intel Xeon)"}], "GGAs with dispersion forces": [{"method": "BEEF-vdW", "program": "VASP 6.6.1", "values": {"formation energy": -0.579}, "volume_above_measured_percent": 1.6, "magnetic_order": "none"}, {"method": "optB86b-vdW", "program": "VASP 6.6.1", "values": {"formation energy": -0.564}, "volume_above_measured_percent": -1.9, "magnetic_order": "none"}, {"method": "optB88-vdW", "program": "VASP 6.6.1", "values": {"formation energy": -0.605}, "volume_above_measured_percent": 0.5, "magnetic_order": "none"}, {"method": "rev-vdW-DF2", "program": "VASP 6.6.1", "values": {"formation energy": -0.571}, "volume_above_measured_percent": -1.6, "magnetic_order": "none"}, {"method": "rVV10", "program": "VASP 6.6.1", "values": {"formation energy": -0.568}, "volume_above_measured_percent": 4.3, "magnetic_order": "none"}, {"method": "vdW-DF-cx", "program": "VASP 6.6.1", "values": {"formation energy": -0.544}, "volume_above_measured_percent": -3.6, "magnetic_order": "none"}, {"method": "vdW-DF2", "program": "VASP 6.6.1", "values": {"formation energy": -0.652}, "volume_above_measured_percent": 10.9, "magnetic_order": "none"}, {"method": "vdW-DF3-opt2", "program": "VASP 6.6.1", "values": {"formation energy": -0.569}, "volume_above_measured_percent": -2.0, "magnetic_order": "none"}, {"method": "BEEF-vdW, with its ensemble's spread", "program": "VASP 6.6.1", "relaxed_again_from": "r²SCAN", "uncertainty_of_the_calculation": {"formation energy": 0.08}, "values": {"formation energy": -0.579}}], "meta-GGAs": [{"method": "LAK", "program": "VASP 6.6.1", "values": {"formation energy": -0.636}, "volume_above_measured_percent": 5.9, "magnetic_order": "ferromagnetic, undecided"}, {"method": "MS2", "program": "VASP 6.6.1", "values": {"formation energy": -0.517}, "volume_above_measured_percent": -4.5, "magnetic_order": "none"}, {"method": "OFR2", "program": "VASP 6.6.1", "notes": ["In our tests this functional took one or more elements, which it isn't run on, to energies that seem too low by over 0.1 eV per atom. A compound could do the same."], "values": {"formation energy": -0.558}, "volume_above_measured_percent": -3.2, "magnetic_order": "none"}, {"method": "revTPSS", "program": "VASP 6.6.1", "notes": ["In our tests this functional took one or more elements, which it isn't run on, to energies that seem too low by over 0.1 eV per atom. A compound could do the same."], "values": {"formation energy": -0.507}, "volume_above_measured_percent": -3.0, "magnetic_order": "none"}, {"method": "r²SCAN", "program": "our DFT code", "values": {"formation energy": -0.608, "cohesive energy": 6.4}, "volume_above_measured_percent": -0.4, "magnetic_order": "none", "vCPU_hours": 3.7, "longest_run": "Our DFT code, r²SCAN single point (20 atoms, 36 k-points, spin-polarised): 2.5 min on 4 vCPUs (AMD EPYC)"}, {"method": "r²SCAN", "program": "VASP 6.6.1", "values": {"formation energy": -0.608, "cohesive energy": 6.38}, "volume_above_measured_percent": -0.2, "magnetic_order": "none"}, {"method": "r²SCAN+D4", "program": "our DFT code", "values": {"formation energy": -0.588}, "volume_above_measured_percent": -1.7, "magnetic_order": "none", "vCPU_hours": 2.8, "longest_run": "Our DFT code, r²SCAN+D4 single point (20 atoms, 36 k-points, spin-polarised): 2.5 min on 4 vCPUs (AMD EPYC)"}, {"method": "r²SCAN+rVV10", "program": "our DFT code", "values": {"formation energy": -0.588, "cohesive energy": 6.78}, "volume_above_measured_percent": -2.1, "magnetic_order": "none", "vCPU_hours": 3.3, "longest_run": "Our DFT code, r²SCAN+rVV10 single point (20 atoms, 36 k-points, spin-polarised): 2.5 min on 4 vCPUs (AMD EPYC)"}, {"method": "r²SCAN-L", "program": "VASP 6.6.1", "notes": ["In our tests this functional took one or more elements, which it isn't run on, to energies that seem too low by over 0.1 eV per atom. A compound could do the same."], "values": {"formation energy": -0.582}, "volume_above_measured_percent": 1.1, "magnetic_order": "none"}, {"method": "SCAN", "program": "VASP 6.6.1", "values": {"formation energy": -0.644}, "volume_above_measured_percent": -2.9, "magnetic_order": "none"}, {"method": "r²SCAN+rVV10, corrected for spin–orbit coupling", "program": "our DFT code", "structure_from": "r²SCAN+rVV10", "spin_orbit_shift_from": {"formation energy": "r²SCAN+rVV10+SOC in our DFT code"}, "values": {"formation energy": -0.602}, "vCPU_hours": 0.93, "longest_run": "Our DFT code, r²SCAN+rVV10+SOC single point with density of states (20 atoms, 45 k-points, 360-point k-mesh for the density of states): 3.5 min on 16 vCPUs (AMD EPYC)"}, {"method": "r²SCAN, corrected for spin–orbit coupling", "program": "our DFT code", "structure_from": "r²SCAN", "spin_orbit_shift_from": {"formation energy": "r²SCAN+SOC in our DFT code"}, "values": {"formation energy": -0.621}, "vCPU_hours": 0.44, "longest_run": "Our DFT code, r²SCAN+SOC single point with density of states (20 atoms, 45 k-points, 360-point k-mesh for the density of states): 99 s on 16 vCPUs (AMD EPYC)"}], "hybrid functionals": [{"method": "B3LYP", "program": "our DFT code", "values": {"formation energy": -0.801}, "volume_above_measured_percent": 5.1, "magnetic_order": "none", "vCPU_hours": 16, "longest_run": "Our DFT code, B3LYP relaxation (20 atoms, 16 k-points, 7 steps): 24 min on 16 vCPUs (Intel Xeon)"}, {"method": "HSE06", "program": "our DFT code", "values": {"formation energy": -0.705}, "volume_above_measured_percent": -0.6, "magnetic_order": "none", "vCPU_hours": 13, "longest_run": "Our DFT code, HSE06 relaxation (20 atoms, 16 k-points, 7 steps): 12 min on 16 vCPUs (AMD EPYC)"}, {"method": "HSE06", "program": "VASP 6.6.1", "values": {"formation energy": -0.703}, "volume_above_measured_percent": -0.5, "magnetic_order": "none", "notes_on_the_results": {"notes": ["Its formation energy is from fcc Th (space group Fm-3m) and fcc Rh (space group Fm-3m, ferromagnetic in the lowest state that our search found in HSE06, unlike the real metal)."]}}, {"method": "HSE06+D3", "program": "our DFT code", "values": {"formation energy": -0.671}, "volume_above_measured_percent": -6.8, "magnetic_order": "none", "vCPU_hours": 12, "longest_run": "Our DFT code, HSE06+D3 relaxation (20 atoms, 16 k-points, 8 steps): 17 min on 16 vCPUs (Intel Xeon)"}, {"method": "HSEsol", "program": "our DFT code", "values": {"formation energy": -0.686}, "volume_above_measured_percent": -3.5, "magnetic_order": "none", "vCPU_hours": 16, "longest_run": "Our DFT code, HSEsol single point (20 atoms, 16 k-points, spin-polarised): 15 min on 16 vCPUs (Intel Xeon)"}, {"method": "PBE0", "program": "our DFT code", "values": {"formation energy": -0.736}, "volume_above_measured_percent": -0.6, "magnetic_order": "none", "vCPU_hours": 22, "longest_run": "Our DFT code, PBE0 relaxation (20 atoms, 16 k-points, 10 steps): 33 min on 16 vCPUs (Intel Xeon)"}, {"method": "r²SCAN0", "program": "our DFT code", "values": {"formation energy": -0.772}, "volume_above_measured_percent": -0.4, "magnetic_order": "none", "vCPU_hours": 16, "longest_run": "Our DFT code, r²SCAN0 relaxation (20 atoms, 16 k-points, 8 steps): 19 min on 16 vCPUs (AMD EPYC)"}, {"method": "r²SCANh", "program": "our DFT code", "values": {"formation energy": -0.673}, "volume_above_measured_percent": -0.8, "magnetic_order": "none", "vCPU_hours": 15, "longest_run": "Our DFT code, r²SCANh relaxation (20 atoms, 16 k-points, 8 steps): 21 min on 16 vCPUs (Intel Xeon)"}, {"method": "HSE06, corrected for spin–orbit coupling", "program": "our DFT code", "structure_from": "HSE06", "spin_orbit_shift_from": {"formation energy": "r²SCAN+SOC in our DFT code"}, "values": {"formation energy": -0.717}, "vCPU_hours": 0.54, "longest_run": "Our DFT code, r²SCAN+SOC single point with density of states (20 atoms, 45 k-points, 360-point k-mesh for the density of states): 2.0 min on 16 vCPUs (AMD EPYC)"}]}, "without_a_value": [{"methods": ["revPBE+D3 in our DFT code"]}, {"methods": ["r²SCAN+D3 in our DFT code"]}, {"methods": ["r²SCAN in ABINIT"], "why": "Our set-up doesn't run it."}, {"methods": ["PBE+D3 in our DFT code"]}, {"methods": ["AFQMC on cohesion, on r²SCAN in our DFT code"], "why": "Our set-up doesn't run it: This set-up of AFQMC has no energy for a free atom of Th."}, {"methods": ["diffusion Monte Carlo on cohesion, on r²SCAN in our DFT code"], "why": "Our set-up doesn't run it: This tool has no energy for a free atom of Th."}, {"methods": ["the RPA on formation and cohesion, on r²SCAN in our DFT code"], "why": "Our set-up doesn't run it: For the cell of this crystal, with 20 atoms in 546 Å³, one of the RPA's runs could outlast the 20 hours on 32 vCPUs that a run is given here. The time also goes by a cell's electrons and its symmetry, and is longer for a metal, a magnet or a narrow gap, which take a finer k-mesh here. That goes by its ground state in r²SCAN, and not by the real crystal."}]}